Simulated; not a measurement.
{"formula": "CaCu", "space_group": "Pnma", "property": "relaxed structure and formation energy", "method": {"name": "r²SCAN", "program": "dft", "known_error": "On alloys and other crystals with few anions or none in our tests, it missed measured formation enthalpies by 0.05 eV per atom and volumes by 1.5% on average. Its competing phases and elements may have used any of our builds. Put on one zero, their energies agreed within 0.13 meV per atom in nine of ten, but about one magnetic run in fifty ended in another state."}, "notes": ["A learned potential took the relaxation's first steps, and DFT finished it. No distortion of lower symmetry was looked for, except any that an order of spins or orbitals brings, so the crystal may be unstable against one.", "The hull is built from a list of measured and predicted phases of these elements, in the same method. Most of those were relaxed by a learned potential and then loosely by DFT, which in a few left the potential's cell as it was.", "In our tests the cohesive energies of 22 transition metals missed by 0.4 eV per atom on average, and a compound carries its elements' errors in proportion.", "The states at the Fermi level are averaged over about 0.1 eV.", "A crystal with this formula and space group has been made, but this one began from another, predicted structure, and needn't have the same arrangement of atoms.", "The formation energy is relative to fcc Ca and fcc Cu."], "structure": {"cell": {"a": 7.74, "b": 4.221, "c": 5.772}, "sites": [["Ca", "4c", 0.1797, 0.25, 0.1234], ["Cu", "4c", 0.0281, 0.25, 0.6]], "relaxed_in": "r²SCAN", "before_relaxation": {"source": "a calculated one from the Open Quantum Materials Database", "space_group": "Pnma", "cell": {"a": 7.656, "b": 4.246, "c": 5.813}, "sites": [["Ca", "4c", 0.1797, 0.25, 0.127], ["Cu", "4c", 0.0302, 0.25, 0.6058]]}}, "values": {"formation_energy_eV_per_atom": -0.107, "energy_above_hull_meV_per_atom": 0, "cohesive_energy_eV_per_atom": 3.1, "band_gap_eV": 0.0, "states_at_fermi_level_per_eV_per_atom": 0.49, "unenhanced_sommerfeld_coefficient_mJ_per_K2_per_mol_of_atoms": 1.15, "density_g_per_cm3": 3.65, "volume_Å3_per_atom": 23.57, "magnetic_order": "none", "dimensions_of_bonding": 3, "is_polar": false, "nearest_neighbours_Å": {"Cu–Cu": 2.44, "Ca–Cu": 2.99}, "neighbours": {"Ca": "7 Cu (2 at 2.99, 4 at 3.10 and 1 at 3.24 Å) and 6 Ca (4 at 3.74 and 2 at 3.77 Å)", "Cu": "2 Cu at 2.44 Å (119° apart) and 7 Ca (2 at 2.99, 4 at 3.10 and 1 at 3.24 Å)"}, "lowest_mixture_of_other_formulas": [{"formula": "Ca3Cu2", "space_group": "Cmc2_1", "share_of_atoms": 0.769, "formation_energy_eV_per_atom": -0.092, "structure_is_by_analogy": true}, {"formula": "CaCu5", "space_group": "P6/mmm", "share_of_atoms": 0.231, "formation_energy_eV_per_atom": -0.115, "structure_is_from": "the Materials Project"}], "energy_above_that_mixture_meV_per_atom": -10}, "measured": ["Measured: density 3.52 g/cm³ (α, X-ray diffraction)."], "notes_on_the_results": {"notes": ["Another structure of this formula, one from the Materials Project in space group P2_1/m, is level with the crystal, and has nearly the same volume.", "The relaxed crystal is itself among the listed phases.", "No lower state came from starting with parallel or opposed spins."]}, "run_times": {"relaxation_and_ground_state": ["The learned potential PET-MAD, first guess at the structure, which DFT may not use (8 atoms): 11 s on 4 vCPUs (AMD EPYC).", "r²SCAN single point, 10 runs (8 atoms): from 11 s to 50 s (both of those: 168 k-points, spin-polarised, light settings) on 4 vCPUs (Intel Xeon), summing to 3.5 min.", "r²SCAN single point, 2 runs (16 atoms, 105 k-points, spin-polarised, light settings): 20 to 27 s each on 16 vCPUs (AMD EPYC).", "r²SCAN relaxation (8 atoms, 210 k-points, 4 steps): 10 s on 16 vCPUs (Intel Xeon).", "r²SCAN single point with band energies (8 atoms, 240 k-points, bands at 212 k-points): 9 s on 16 vCPUs (AMD EPYC).", "Together these used 32 vCPU-minutes."]}}